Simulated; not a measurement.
{"formula": "EuMgCd", "space_group": "P-62m", "property": "Mössbauer parameters", "of": {"nucleus": "151Eu"}, "method": {"name": "r²SCAN", "program": "dft", "known_error": "In our tests its isomer shifts missed 26 measured ones by 1.3 mm/s on average, of a range of 14."}, "notes": ["The parameters are for atoms at rest. Velocities are for the γ ray of 21.54 keV. The coupling is eQVzz, for the ground level's tabulated quadrupole moment Q of +903 mb (Stone, IAEA, INDC(NDS)-0833, 2021).", "The isomer shift is against EuF₃, from the density at the nucleus by a straight line that is fitted to the measured shifts of 26 sites. It spreads the shifts of Eu(II) about half as widely again as they are measured. For Eu(III) it has held only in oxides and a fluoride. Beside Cl and Br, r²SCAN left that ion partly divalent, and its shift 4 mm/s too low. We haven't compared this nucleus's calculated couplings with measured ones.", "Spin–orbit coupling is left out, which can move the gradients at and beside Eu. In our tests it moved some heavy elements' by next to nothing, and Bi's in Bi₂Se₃ by over half.", "The gradients are those of the magnetic state, whose order, uneven filling of the orbitals or slight distortion can give a site a gradient or an asymmetry that the structure's symmetry forbids.", "In a metal, Eu that is really trivalent or of intermediate valence can come out too nearly divalent, with a shift that is several mm/s too low.", "The remaining notes are on the crystal's structure and ground state.", "r²SCAN puts Eu's filled 4f levels too high, which narrows the gap of a compound of divalent Eu or closes it, and its volume can be 5% too small.", "r²SCAN can choose the wrong magnetic order in a metal."], "structure": {"cell": {"a": 7.782, "c": 4.833}, "sites": [["Eu", "3f", 0.4216, 0, 0], ["Mg", "3g", 0.7651, 0, 0.5], ["Cd", "1a", 0, 0, 0], ["Cd", "2d", "1/3", "2/3", 0.5]], "relaxed_in": "r²SCAN", "starting_structure": "a calculated one from the Alexandria database"}, "values": {"sites": {"Eu": {"isomer_shift_mm_per_s": -8.3, "quadrupole_coupling_mm_per_s": 3.74, "Vzz_1e21_V_per_m2": 2.98, "asymmetry": 0.59, "Vzz_axis": "at right angles to c (towards a neighbouring Cd)"}}}, "ground_state": {"method": "r²SCAN", "program": "dft", "energy_above_hull_meV_per_atom": 6, "magnetic_order": "ferromagnetic"}, "notes_on_the_results": {"notes": ["No hyperfine field is given, since in our tests at Eu and Gd its contact part was 3 to 8 times the whole measured field."]}, "run_times": {"this_property": ["r²SCAN single point with electric field gradients, 2 runs (9 atoms, spin-polarised): 88 s (832 k-points) and 2.3 min (2,057 k-points) on 16 vCPUs (Intel Xeon)."]}}